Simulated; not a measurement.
{"formula": "Zn2(O2)F4", "space_group": "C2/m", "property": "Bader charges", "method": {"name": "r²SCAN+rVV10, with Bader's analysis of the density", "program": "our DFT code", "known_error": "In our tests on over 100 crystals, our DFT code's and VASP's mean charges of an element differed by 0.01 e in the median, and by about 0.3 e at most, in perchlorates, where our DFT code's match a calculation with all the electrons."}, "notes": ["A Bader charge is not an oxidation state: in a salt it's usually smaller, and in an alloy it also counts how the atoms share the space.", "Our own script averages the atoms' charges, and gives any maximum of the density on a bond between two like atoms of a non-metal or metalloid to those atoms.", "The remaining notes are on the crystal's structure and ground state.", "Where the moments lie on non-metals, the gap in r²SCAN+rVV10 can be far narrower than a hybrid functional's.", "r²SCAN+rVV10 can choose the wrong magnetic order, or give one to a crystal that really has none."], "caution": "The crystal's structure or ground state is in some doubt; see the notes after the results.", "values": {"mean_charges_e": {"Zn": 1.5, "O": 0.0, "F": -0.75}, "mean_basin_volumes_Å3": {"Zn": 9.0, "O": 14.9, "F": 13.5}}, "structure": {"cell": {"a": 5.392, "b": 3.104, "c": 12.287, "beta": 98.81}, "sites": [["Zn", "4i", 0.0614, 0, 0.1739], ["O", "4i", 0.4995, 0, 0.5489], ["F", "4i", 0.2442, 0, 0.7465], ["F", "4i", 0.3669, 0, 0.0943]], "relaxed_in": "r²SCAN+rVV10", "starting_structure": "a calculated one from the Alexandria database"}, "ground_state": {"method": "r²SCAN+rVV10", "program": "our DFT code", "energy_above_hull_meV_per_atom": 76, "magnetic_order": "antiferromagnetic"}, "notes_on_the_results": {"notes": ["The remaining notes are on the crystal's structure and ground state.", "In its magnetic order, a distortion strains the crystal by up to 0.7% and shifts atoms by up to 0.05 Å, which is averaged out in the structure that is given."]}, "run_times": {"this_property": ["Our DFT code, r²SCAN+rVV10 single point with Bader charges (16 atoms, 240 k-points, spin-polarised): 73 s on 16 vCPUs (Intel Xeon)."]}}